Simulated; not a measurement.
{"formula": "MnV2O6", "space_group": "C2/m", "property": "relaxed structure and formation energy", "method": {"name": "r²SCAN+U (U = 1.7 eV on Mn and 1 eV on V)", "program": "dft", "known_error": "On oxides and halides with a U in our tests, it missed measured formation enthalpies by 0.03 eV per atom and volumes by 1% on average. Its competing phases and elements may have used any of our builds. Put on one zero, their energies agreed within 0.13 meV per atom in nine of ten, but about one magnetic run in fifty ended in another state."}, "notes": ["A learned potential took the relaxation's first steps, and DFT finished it. No distortion of lower symmetry was looked for, except any that an order of spins or orbitals brings, so the crystal may be unstable against one.", "The hull is built from a list of measured and predicted phases of these elements, in the same method. Most of those were relaxed by a learned potential and then loosely by DFT, which in a few left the potential's cell as it was.", "The energies of the metals with a U, and of O₂, F₂ and Cl₂, each have a shift that is fitted to measured formation enthalpies.", "A label such as O1 counts that element's sites, in the structure's order.", "The formation energy is relative to Mn's fitted energy, V's fitted energy and O₂'s fitted energy.", "In our tests on oxides of divalent Mn or Ni, the gap in r²SCAN with a U was mostly too narrow, by up to 1.8 eV.", "r²SCAN+U can choose the wrong magnetic order, or give one to a crystal that really has none."], "caution": "Some of these results are doubtful; see the notes after them.", "structure": {"cell": {"a": 9.741, "b": 3.544, "c": 6.939, "beta": 101.26}, "sites": [["Mn", "2a", 0, 0, 0], ["V", "4i", 0.2417, 0, 0.6833], ["O", "4i", 0.0914, 0, 0.7549], ["O", "4i", 0.2379, 0, 0.392], ["O", "4i", 0.3721, 0, 0.8828]], "relaxed_in": "r²SCAN+U (U = 1.7 eV on Mn and 1 eV on V)", "before_relaxation": {"source": "a calculated one from the Materials Project", "space_group": "C2/m", "cell": {"a": 10.117, "b": 3.6, "c": 7.093, "beta": 100.11}, "sites": [["Mn", "2a", 0, 0, 0], ["V", "4i", 0.2493, 0, 0.6843], ["O", "4i", 0.1061, 0, 0.7702], ["O", "4i", 0.2332, 0, 0.393], ["O", "4i", 0.3817, 0, 0.8727]]}}, "values": {"formation_energy_eV_per_atom": -2.33, "energy_above_hull_meV_per_atom": 0, "band_gap_eV": 1.63, "gap_is_direct": true, "least_direct_gap_eV": 1.63, "density_g_per_cm3": 3.57, "volume_Å3_per_atom": 13.05, "magnetic_order": "ferromagnetic", "kind_of_order_is_decided_in_this_method": false, "net_moment_μB_per_formula_unit": 5.0, "dimensions_of_bonding": 3, "is_polar": false, "nearest_neighbours_Å": {"V–O": 1.64, "Mn–O": 2.07}, "neighbours": {"Mn": "6 O (2 at 2.07 and 4 at 2.23 Å) [MnO₆ octahedron, angles 75 to 105°]", "V": "5 O at 1.64 to 2.02 Å", "O1": "1 V at 1.64 Å and 1 Mn at 2.07 Å (V–O–Mn 144°)", "O2": "3 V (2 at 1.87 and 1 at 2.02 Å)", "O3": "1 V at 1.69 Å and 2 Mn at 2.23 Å"}, "shortest_distances_of_other_pairs_Å": {"V–V": 3.13, "Mn–V": 3.48, "Mn–Mn": 3.54}, "lowest_mixture_of_other_formulas": [{"formula": "Mn2V2O7", "space_group": "C2/m", "share_of_atoms": 0.611, "formation_energy_eV_per_atom": -2.33}, {"formula": "V2O5", "space_group": "P4/n", "share_of_atoms": 0.389, "formation_energy_eV_per_atom": -2.296, "structure_is_from": "our own calculations"}], "energy_above_that_mixture_meV_per_atom": -13}, "measured": ["Measured at an unlisted temperature: a = 9.289 Å, b = 3.535 Å, c = 6.763 Å and β = 112.64° (Müller-Buschbaum and Kobel, Journal of Alloys and Compounds, 1991; COD 2002874). The relaxed volume is 14.6% larger. In the measured cell, the relaxed fractional coordinates put the farthest atom 0.59 Å from its measured place.", "The measured magnetic order of its Mn atoms is antiferromagnetic, down to 5 K, by magnetisation measurements, on a polycrystal (Hsu et al., Crystals, 2025).", "The measured Néel temperature of its Mn atoms is 20 K, from magnetisation measurements, on a polycrystal (Hsu et al., Crystals, 2025).", "A real order can be non-collinear, or repeat over a longer distance than any of the few arrangements that are calculated.", "Measured: band gap 1.31 eV (powder, diffuse reflectance).", "Measured: formation enthalpy -477.9 kcal/mol (powder, 298.15 K, from the elements, solution calorimetry).", "Measured: formation enthalpy -477.9 kcal/mol (298 K, calorimetry).", "Measured: formation enthalpy -2.303 eV/atom (298 K, calorimetry).", "Measured: smallest direct gap 1.44 eV (powder, diffuse reflectance).", "Measured: volume 11.39 Å³/atom (diffraction)."], "notes_on_the_results": {"notes": ["Through its 6 O, Mn shares edges with 2 Mn, and corners with 6 V. Through its 5 O, V shares edges with 2 V, and corners with 3 Mn and 2 V (V–O–V 143°).", "The V₂O₅ in the mixture lies 11 meV per atom below a measured form, which is in space group Pmmn (COD 2020756).", "Another structure of this formula, one from the Materials Project in space group C2/c, lies 4 meV per atom below the crystal, which counts as a tie, and its volume is about 8% larger.", "The magnetic order is undecided, since the lowest states are too close to rank with confidence.", "The gap depends on the order: in r²SCAN+U and on the same k-points, another state, with opposed spins and no net moment, has a gap that is 0.11 eV wider.", "Occupations of the d shells' natural orbitals, out of 1 for each spin, with U = 1.7 eV on Mn and 1 eV on V: Mn, majority 0.99 × 3, 0.96, 0.95 and minority 0.10, 0.07, 0.03 × 2, 0.02; V, majority 0.39, 0.37, 0.33 × 2, 0.29 and minority 0.36, 0.34, 0.30, 0.28, 0.21.", "The band gap is direct, at the zone-boundary point k = (0.5, 0.5, 0). Both edges of the gap belong to the majority spin. The conduction bands are as low at Γ, to within 0.01 eV. Here k is in the reciprocal axes of the conventional cell."]}, "run_times": {"relaxation_and_ground_state": ["The learned potential PET-OMat, first guess at the structure, which DFT may not use (9 atoms): 8 s on 4 vCPUs (Intel Xeon).", "r²SCAN+U single point, 11 runs (spin-polarised): from 8 s (9 atoms, 120 k-points, light settings) to 12 s (18 atoms, 60 k-points, light settings) on 4 vCPUs (AMD EPYC), summing to 1.9 min.", "r²SCAN+U single point, 7 runs (spin-polarised): from 7 s (18 atoms, 60 k-points, light settings) to 27 s (36 atoms, 96 k-points) on 16 vCPUs (AMD EPYC), summing to 99 s.", "r²SCAN+U relaxation (9 atoms, 80 k-points, spin-polarised, 11 steps): 17 s on 16 vCPUs (AMD EPYC).", "r²SCAN+U single point with band energies, 2 runs (9 atoms, 384 k-points, spin-polarised): 10 s (bands at 12 k-points) and 17 s (bands at 154 k-points) on 16 vCPUs (AMD EPYC).", "Together these used 46 vCPU-minutes."]}}